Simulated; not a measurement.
{"molecule": "ZrCpCl", "what": "The cross section and rate for the ionisation of chloro(cyclopentadienyl)zirconium by electrons, with its polarisability, in the gas", "formula": "C5H5ClZr", "ligands": {"Cp": "cyclopentadienyl"}, "about": "Each species is calculated as one molecule in vacuum, in its lowest form found. Molecules are chosen to fill series, and some have never been made.", "series": ["The ions of MCpCl, in the gas", "The ions of ZrClX, in the gas", "The ions of ZrCpX, in the gas", "The ions of ZrCpₙCl, in the gas", "The ions of ZrCp₂₋ₙClₙ, in the gas", "The ions of ZrCpClₙ, in the gas"], "method": {"structure": "The lowest form found of the neutral, a triplet, from starts that the learned potential OrbMol-v2 proposed. It was relaxed in ωB97X-D3(BJ), in PySCF.", "cross_section": "The binary-encounter-Bethe (BEB) model of Kim and Rudd (Phys. Rev. A 50, 3954), a formula with no fitted constant, on the binding and kinetic energies of Hartree–Fock orbitals from PySCF 2.15.1. Those are in def2-TZVP. The level with the largest share (100%) of the orbital that ωB97X-D3(BJ)'s ion lacks is moved to ωB97M-V's vertical ionisation energy, as is any that lies above that, and the others keep Hartree–Fock's energies, which are often too deep. The rates depend strongly on those levels, so they're rougher than the peak. It's the total over all the ions that a collision gives, but leaves out excitation followed by autoionisation. Orbitals of like energies are listed together. Atoms beyond Ne have that basis uncontracted, and SBKJC core potentials, after Huo and Kim (Chem. Phys. Lett. 319, 576). Ionisation from those cores is left out.", "on_G₀W₀'s_levels": "The same sum, on ωB97X-D3(BJ)'s orbitals in that basis, with their binding energies from PySCF's G₀W₀ (density-fitted, by analytic continuation), and with no level moved. Each estimates a band of the photoelectron spectrum, without spin–orbit coupling, though beyond about 20 eV a real band often breaks up into satellites. Levels that DFT puts deeper than 40 eV only keep DFT's energies, and are marked so. A level's make-up is Löwdin's, in the free atoms' orbitals. Each spin has levels of its own, which only roughly stand for the ion's multiplets.", "dipole_and_polarisability": "ωB97M-V without its VV10 term, in PySCF, with all electrons in x2c-TZVPPall and diffuse functions. The polarisability is the electronic part alone, from the dipole in small static fields."}, "checks_against_measurements": ["On 1 measured peak cross section of a transition metal's compound, BEB on Hartree–Fock's levels is off by 0.30 Å² (2.0%), but that is too few to judge. BEB on G₀W₀'s levels is off by 9.7%.", "The rates, and the cross sections away from the peak, aren't checked.", "On 23 measured first photoelectron bands of transition metals' compounds (mostly closed shells), G₀W₀ is off by a mean of 0.25 eV (2.6%) and at most 0.7 eV, which passes the limit of 5% that was set beforehand. Their deeper levels aren't checked.", "On 16 measured polarisabilities (of hydrides, halides, three metallocenes and OsO4), ωB97M-V is off by a mean of 0.31 Å³ (3.6%), which passes the limit of 6% that was set beforehand, as do its trends. It had no case like this one, so this counts as unchecked."], "vertical_ionisation_energy_eV": {"ωB97M-V": 6.23, "PBE0-D3(BJ)": 6.35, "r²SCAN-D4": 6.45, "B2GP-PLYP-D3(BJ)": 6.34, "CCSD(T)": 6.42}, "Hartree–Fock_orbitals_[binding_eV,kinetic_eV,electrons]": [[6.8, 23.3, 1, "moved to the ionisation energy"], [8.3, 36.7, 1], [9.7, 29.2, 4], [11.7, 21.9, 4], [12.4, 25.9, 2], [14.9, 36.8, 4], [15.1, 25.8, 2], [15.6, 34.3, 4], [19.9, 26.1, 2], [20.8, 35.8, 4], [26.8, 41.4, 4], [27.7, 15.9, 2], [32.3, 39.3, 2], [39.1, 41.5, 2], [40.0, 38.7, 1], [41.6, 39.9, 3], [66.9, 27.7, 1], [68.5, 27.3, 1], [306.2, 435.9, 10]], "BEB_cross_section_Å²": {"8 eV": 0.45, "10 eV": 1.15, "12 eV": 2.36, "15 eV": 4.71, "20 eV": 8.71, "30 eV": 14.0, "50 eV": 18.2, "70 eV": 18.8, "100 eV": 18.1, "200 eV": 14.1, "500 eV": 8.16, "1000 eV": 4.92}, "its_peak": {"eV": 69, "Å²": 18.8}, "BEB_rate_coefficient_for_Maxwellian_electrons_m³_per_s": {"kT = 2 eV": {"value": 1.6e-15, "with_the_methods'_highest_and_lowest_ionisation_energies": [1.4e-15, 1.6e-15]}, "kT = 3 eV": {"value": 7.9e-15, "with_the_methods'_highest_and_lowest_ionisation_energies": [7.5e-15, 7.9e-15]}, "kT = 5 eV": {"value": 3.7e-14, "with_the_methods'_highest_and_lowest_ionisation_energies": [3.6e-14, 3.7e-14]}, "kT = 10 eV": {"value": 1.5e-13, "with_the_methods'_highest_and_lowest_ionisation_energies": [1.5e-13, 1.5e-13]}}, "on_G₀W₀'s_levels": {"G₀W₀_levels_[binding_eV,kinetic_eV,electrons,make-up]": [[6.4, 24.2, 1, "53% Zr 4d, 41% Zr 5s"], [6.8, 36.2, 1, "90% Zr 4d"], [9.6, 30.6, 4, "82% C 2p"], [11.1, 22.7, 4, "84% Cl 3p"], [11.6, 26.3, 2, "84% Cl 3p"], [13.6, 37.3, 4, "78% C 2p"], [13.9, 28.1, 2, "82% C 2p"], [14.2, 34.4, 4, "72% C 2p, 24% H 1s"], [18.1, 26.5, 2, "56% C 2p, 29% H 1s"], [18.5, 36.6, 4, "48% C 2p, 25% C 2s"], [23.0, 42.2, 4, "54% C 2s, 29% C 2p"], [23.3, 16.0, 2, "90% Cl 3s"], [27.3, 39.8, 2, "61% C 2s, 22% C 2p"], [35.5, 40.5, 3, "97% Zr 4p"], [36.7, 40.1, 3, "97% Zr 4p"], [60.1, 27.7, 2, "97% Zr 4s", "DFT's"], [280.2, 435.4, 10, "99% C 1s", "DFT's"]], "BEB_cross_section_Å²": {"8 eV": 0.567, "10 eV": 1.42, "12 eV": 2.9, "15 eV": 5.74, "20 eV": 10.3, "30 eV": 16.3, "50 eV": 20.7, "70 eV": 21.3, "100 eV": 20.3, "200 eV": 15.7, "500 eV": 9.01, "1000 eV": 5.42}, "its_peak": {"eV": 66, "Å²": 21.3}, "BEB_rate_coefficient_for_Maxwellian_electrons_m³_per_s": {"kT = 2 eV": 1.9e-15, "kT = 3 eV": 9.4e-15, "kT = 5 eV": 4.4e-14, "kT = 10 eV": 1.8e-13}, "agreement": "Its first level, at 6.38 eV, is 2% above ωB97M-V's vertical ionisation energy. Its peak is 13% above that on Hartree–Fock's levels, and its rate at kT = 3 eV is 20% above theirs."}, "in_ωB97M-V": {"dipole_moment_D": 3.52, "mean_polarisability_Å³": 17.8}, "atoms_in_ωB97X-D3(BJ)_Å": "Zr 0.000 0.000 0.000; C -1.383 -1.694 -1.246; C -1.059 -0.651 -2.140; C -1.676 0.538 -1.669; C -2.380 0.217 -0.475; C -2.193 -1.165 -0.221; H -1.047 -2.719 -1.321; H -0.460 -0.747 -3.033; H -1.656 1.501 -2.158; H -2.984 0.894 0.111; H -2.598 -1.718 0.614; Cl 1.878 0.756 1.266", "run_times": ["ωB97X-D3(BJ) relaxations of a neutral species, with its vibrations, and its single points in four functionals and with spin–orbit coupling, and its ions at that structure, its Hartree–Fock orbitals and its dipole in small fields, in PySCF (12 atoms): 2,683 s on 8 vCPUs (AMD EPYC).", "ωB97X-D3(BJ) single points of a neutral and its cation, with the neutral's Hartree–Fock orbitals and G0W0 levels, in PySCF (12 atoms): 169 s on 8 vCPUs (Intel Xeon)."]}